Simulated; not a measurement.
{"subject": "A step of wet etching: the Si–H bond of SiH(OH)₂–H, attacked in water by OH⁻, with 3 further water molecules", "context": "The molecule can be a dissolved product of etching. The etchant is met in TMAH, KOH and ammonia baths. Clusters and etchants are crossed systematically, so this needn't be a workable etch, and one step's rate isn't a film's etch rate.", "cluster_smiles": "O[SiH:1](O)[H:2]", "etchant_smiles": "[OH-:3]", "numbered_atoms": "1 is the centre, 2 leaves it, and 3 or an atom like it attacks. Protons on N, O, S and halogens are free to move, so the names are of the starting forms.", "total_charge": -1, "method": {"search": "A learned potential (OrbMol-v2), with a correction for the solvent that we fitted to DFT, searched at random for the complexes, intermediates and saddles, with protons passing directly or by way of the other molecules. It kept only paths on which the named etchant breaks the named bond, though a water may bind the centre too, and which leave the cluster's other bonds whole. So an attack by another of the molecules, on another bond or on a capping group may be faster. Most of that search ran on a quicker network that we taught to copy the potential, which then refined the lowest. All structures are closed shells, so no path by way of radicals, or of the solid's own electrons and holes, was searched.", "structures_and_vibrations": "B3LYP-D4 in PySCF, in a C-PCM continuum of water with SMD's radii (but at least 2 Å for metals), then converged the lowest candidates, followed each saddle downhill to both its ends by relaxations in short steps, and gave the vibrations, by differences of its forces. Its basis is def2-SVP on H to F, and def2-TZVP on heavier atoms without the main groups' f functions, with diffuse functions on N, chalcogens and halogens. Every structure, vibration and energy here is from DFT or beyond. ", "energies": "Final energies are single points by PySCF, in the def2-TZVPD basis with density fitting, in SMD's continuum of water at 25 °C, with SMD18's radii for Br and I and at least 2 Å for each metal. Elements past Kr have def2's scalar-relativistic core potentials, and there is no other relativity, no spin–orbit coupling and no counterpoise correction. The second continuum is C-PCM, with 1.2 times the van der Waals radii (1.32 Å for H, and at least 2.4 Å for metals) and no surface tensions. The values in a vacuum are on the same structures. There most ions with two or more negative charges don't bind their last electrons, which only the basis holds in. CCSD(T) is a composite estimate of its basis limit in a vacuum, with ωB97M-V's solvation energy added: Hartree–Fock in quadruple zeta, MP2's correlation extrapolated from triple and quadruple zeta (both by PySCF), and Psi4's DLPNO-CCSD(T) less its local MP2 in triple zeta, with its normal cut-offs, but for a tight one on pairs and looser ones on triples. The bases are jun-cc-pV(n+d)Z for H, B to F and Al to Cl, cc-pwCVnZ for the d block, and aug-cc-pwCVnZ less its highest diffuse shell for the heavier p block, with core potentials from Cu on. The d block's outer cores and the heavier p block's d shells are correlated, and other cores are frozen. On 14 small reactions of ours, the local approximation was 0.014 eV (0.6% of their mean size) from canonical CCSD(T) on average, and at most 0.04 eV (3%), and bound every complex a little too weakly.", "charges_and_bond_orders": "Charges, Wiberg's bond orders (both in intrinsic atomic orbitals) and frontier levels are ωB97M-V's in SMD. Atoms are numbered by their lines in that point's own structure, and angles are in degrees.", "free_energies": "A free energy adds to each method's energy the zero-point and thermal terms of a rigid rotor and harmonic oscillator, with Grimme's free-rotor entropy for soft modes, at 1 mol/L. Each state is the lowest arrangement that was found for it, with no symmetry number or entropy of conformers, so values are for one bond. Changes of conformer and of hydrogen bonds, the moves of protons away from an intermediate's centre or within the reactants' and products' complexes, and a metal's uptake of water are all taken to be fast.", "barriers_and_rates": "The barrier is the largest rise in free energy along the path, from the separate reactants, their complex, or any intermediate that is reached before that rise's top. B3LYP-D4, with estimated thermal terms, judges which minima off the path are so reached. But where such a minimum seemed deep enough to raise the barrier, and its way in lay within about 30 kJ/mol of that top, ωB97M-V at 25 °C settles it for all methods. Every method's barrier is along the path that is lowest by ωB97M-V, which needn't be its own lowest. Rates are Eyring's, with no tunnelling or recrossing. The continuum is that of pure water at 25 °C at every temperature, which is a rough stand-in for a hot or concentrated bath, and its own entropy is counted in the energy. Bringing molecules together costs a gas's entropy here, so a barrier from the separate reactants probably grows too fast with temperature, by roughly 15 kJ/mol in 100 K, and these rates give no reliable activation energy."}, "known_errors": "These calculations missed their check against measurements, in every method. On 31 measured rates of molecules in water, ωB97M-V's barriers are 13 kJ/mol (17%) off on average, which is over a hundredfold in rate. It orders 49 of 53 clearly different pairs of molecules' rates rightly, but its differences are about as far off as the measured ones are large. Against 19 etch rates of Si, Ge and their compounds, each taken as one site's barrier, it's 27 kJ/mol (30%) off, and orders only 16 of 21 clear pairs rightly, so it doesn't predict selectivities. Its 22 activation energies are 30 kJ/mol (51%) too low on average. No molecule tested an oxidation, fluoride's attack on Si, or any bond of Si or Ge but Si–O, and nothing tested HfO₂, ZrO₂, a low-k film or any III–V compound but AlN. For Si–Si and Si–H bonds, ωB97M-V's barriers are 4 kJ/mol (5%) off on average against five etch rates of silicon, in baths with no oxidant. Water's own path also runs in such a bath, so a barrier above water's doesn't mean that this etchant slows the step. In our own tests, three new searches in place of the one, with an earlier and less thorough way of following them up, moved 102 barriers by 4 kJ/mol (6%) on average, 13 of them by over 10, and by at most 26. Converging and vibrating the structures again in a triple-zeta basis on every atom moved 21 smaller cases' barriers by 1.2 kJ/mol (1.4%) on average, and by at most 4. The forces leave out the grid's response. Adding it, on a finer grid, moved 34 structures' free energies by 0.3 kJ/mol on average (0.4% of a typical barrier), and by at most 3.", "separate_reactants": {"about": "The zero of every level is the cluster alone at 1 mol/L, and the etchant together with its waters at 1 mol/L, each in the continuum.", "cluster": {"centre": "Si2", "centre's_charge": 1.41, "centre's_neighbours": [{"atoms": "Si2–H5", "group": "H, which leaves", "length_ang": 1.48, "bond_order": 0.87, "charge": -0.22}, {"atoms": "Si2–O1", "group": "OH", "length_ang": 1.652, "bond_order": 0.76, "charge": -0.92, "hydrogen_bonds_accepted": 0, "angle_from_the_leaving_atom": 110}, {"atoms": "Si2–O3", "group": "OH", "length_ang": 1.651, "bond_order": 0.76, "charge": -0.92, "hydrogen_bonds_accepted": 0, "angle_from_the_leaving_atom": 110}, {"atoms": "Si2–H6", "group": "H", "length_ang": 1.472, "bond_order": 0.89, "charge": -0.19, "angle_from_the_leaving_atom": 114}], "highest_filled_eV": -11.205, "lowest_empty_eV": 0.909}, "etchant_with_its_waters": {"molecules": "OH⁻ + 3 H₂O", "highest_filled_eV": -9.85}}, "mechanism": "associative: the centre takes a new group, and the bond breaks afterwards", "lowest_path_found": [{"point": "the reactants' complex", "molecules": "SiH₃O₂⁻ + 4 H₂O", "free_energy_at_25_C_kJ_per_mol": {"ωB97M-V": -6.6, "PBE0-D3(BJ)": -9.3, "r²SCAN-D4": -14.0, "LC-ωPBE-D3(BJ)": -1.2, "CCSD(T)": -6.0, "ωB97M-V in C-PCM": -11.0}, "energy_without_thermal_terms_by_ωB97M-V_kJ_per_mol": -78.9, "centre": "Si2", "centre's_charge": 1.35, "centre's_neighbours": [{"atoms": "Si2–H4", "group": "H, which leaves", "length_ang": 1.499, "bond_order": 0.82, "charge": -0.27}, {"atoms": "Si2–O1", "group": "O", "length_ang": 1.601, "bond_order": 0.95, "charge": -1.1, "hydrogen_bonds_accepted": 2, "angle_from_the_leaving_atom": 111}, {"atoms": "Si2–O3", "group": "OH", "length_ang": 1.669, "bond_order": 0.72, "charge": -0.96, "hydrogen_bonds_accepted": 0, "angle_from_the_leaving_atom": 107}, {"atoms": "Si2–H10", "group": "H", "length_ang": 1.494, "bond_order": 0.85, "charge": -0.24, "angle_from_the_leaving_atom": 107}]}, {"point": "saddle 1", "what": "Between the two ends of its descents, Si2–O5 forms.", "unstable_mode_per_cm": "161i", "that_mode_mostly_changes": ["Si2–O5"], "free_energy_at_25_C_kJ_per_mol": {"ωB97M-V": 39.2, "PBE0-D3(BJ)": 41.4, "r²SCAN-D4": 32.7, "LC-ωPBE-D3(BJ)": 47.2, "CCSD(T)": 43.9, "ωB97M-V in C-PCM": 31.7}, "energy_without_thermal_terms_by_ωB97M-V_kJ_per_mol": -33.1, "centre": "Si2", "centre's_charge": 1.36, "centre's_neighbours": [{"atoms": "Si2–H4", "group": "H, which leaves", "length_ang": 1.48, "bond_order": 0.84, "charge": -0.24}, {"atoms": "Si2–O1", "group": "OH", "length_ang": 1.669, "bond_order": 0.73, "charge": -0.93, "hydrogen_bonds_accepted": 0, "angle_from_the_leaving_atom": 116}, {"atoms": "Si2–O3", "group": "OH", "length_ang": 1.652, "bond_order": 0.76, "charge": -0.93, "hydrogen_bonds_accepted": 0, "angle_from_the_leaving_atom": 116}, {"atoms": "Si2–O5", "group": "OH", "length_ang": 2.457, "bond_order": 0.17, "charge": -0.91, "hydrogen_bonds_accepted": 2, "angle_from_the_leaving_atom": 76}, {"atoms": "Si2–H10", "group": "H", "length_ang": 1.497, "bond_order": 0.83, "charge": -0.25, "angle_from_the_leaving_atom": 104}]}, {"point": "intermediate 1", "what": "an adduct", "molecules": "SiH₅O₃⁻ + 3 H₂O", "free_energy_at_25_C_kJ_per_mol": {"ωB97M-V": 1.4, "PBE0-D3(BJ)": 6.0, "r²SCAN-D4": 3.9, "LC-ωPBE-D3(BJ)": 7.8, "CCSD(T)": 1.3, "ωB97M-V in C-PCM": -4.9}, "energy_without_thermal_terms_by_ωB97M-V_kJ_per_mol": -69.5, "centre": "Si2", "centre's_charge": 1.37, "centre's_neighbours": [{"atoms": "Si2–H4", "group": "H, which leaves", "length_ang": 1.519, "bond_order": 0.73, "charge": -0.31}, {"atoms": "Si2–O1", "group": "OH", "length_ang": 1.732, "bond_order": 0.63, "charge": -0.9, "hydrogen_bonds_accepted": 1, "angle_from_the_leaving_atom": 89}, {"atoms": "Si2–O3", "group": "OH", "length_ang": 1.735, "bond_order": 0.62, "charge": -0.89, "hydrogen_bonds_accepted": 1, "angle_from_the_leaving_atom": 89}, {"atoms": "Si2–O8", "group": "OH", "length_ang": 1.731, "bond_order": 0.63, "charge": -0.89, "hydrogen_bonds_accepted": 1, "angle_from_the_leaving_atom": 89}, {"atoms": "Si2–H10", "group": "H", "length_ang": 1.539, "bond_order": 0.73, "charge": -0.32, "angle_from_the_leaving_atom": 180}]}, {"point": "saddle 2", "what": "Between the two ends of its descents, Si2–H4 breaks.", "unstable_mode_per_cm": "269i", "that_mode_mostly_changes": ["Si2–H4"], "free_energy_at_25_C_kJ_per_mol": {"ωB97M-V": 31.4, "PBE0-D3(BJ)": 28.2, "r²SCAN-D4": 23.0, "LC-ωPBE-D3(BJ)": 36.6, "CCSD(T)": 38.3, "ωB97M-V in C-PCM": 33.1}, "energy_without_thermal_terms_by_ωB97M-V_kJ_per_mol": -25.4, "centre": "Si2", "centre's_charge": 1.56, "centre's_neighbours": [{"atoms": "Si2–H4", "group": "H, which leaves", "length_ang": 2.121, "bond_order": 0.27, "charge": -0.42}, {"atoms": "Si2–O1", "group": "OH", "length_ang": 1.663, "bond_order": 0.72, "charge": -0.94, "hydrogen_bonds_accepted": 0, "angle_from_the_leaving_atom": 84}, {"atoms": "Si2–O3", "group": "OH", "length_ang": 1.694, "bond_order": 0.66, "charge": -0.95, "hydrogen_bonds_accepted": 0, "angle_from_the_leaving_atom": 174}, {"atoms": "Si2–O5", "group": "OH", "length_ang": 1.663, "bond_order": 0.72, "charge": -0.94, "hydrogen_bonds_accepted": 0, "angle_from_the_leaving_atom": 84}, {"atoms": "Si2–H10", "group": "H", "length_ang": 1.474, "bond_order": 0.81, "charge": -0.24, "angle_from_the_leaving_atom": 78}]}, {"point": "intermediate 2", "what": "an intermediate with the bond broken and a new group on the centre", "molecules": "SiH₄O₃ + H⁻ + 3 H₂O", "free_energy_at_25_C_kJ_per_mol": {"ωB97M-V": -0.7, "PBE0-D3(BJ)": -7.1, "r²SCAN-D4": -14.6, "LC-ωPBE-D3(BJ)": 6.2, "CCSD(T)": 8.1, "ωB97M-V in C-PCM": -10.4}, "energy_without_thermal_terms_by_ωB97M-V_kJ_per_mol": -59.9, "centre": "Si2", "centre's_charge": 1.66, "centre's_neighbours": [{"atoms": "Si2–H4", "group": "H, which leaves", "length_ang": 4.268, "bond_order": 0, "charge": -0.53}, {"atoms": "Si2–O1", "group": "OH", "length_ang": 1.641, "bond_order": 0.77, "charge": -0.96, "hydrogen_bonds_accepted": 0, "angle_from_the_leaving_atom": 73}, {"atoms": "Si2–O3", "group": "OH", "length_ang": 1.641, "bond_order": 0.77, "charge": -0.96, "hydrogen_bonds_accepted": 0, "angle_from_the_leaving_atom": 72}, {"atoms": "Si2–O5", "group": "OH", "length_ang": 1.642, "bond_order": 0.77, "charge": -0.96, "hydrogen_bonds_accepted": 0, "angle_from_the_leaving_atom": 73}, {"atoms": "Si2–H10", "group": "H", "length_ang": 1.471, "bond_order": 0.86, "charge": -0.22, "angle_from_the_leaving_atom": 180}], "imaginary_modes_counted_as_real_per_cm": ["2i"]}, {"point": "saddle 3", "what": "Between the two ends of its descents, H9 moves from O1 to H4.", "unstable_mode_per_cm": "1238i", "that_mode_mostly_changes": ["H4–H9", "O1–H9"], "free_energy_at_25_C_kJ_per_mol": {"ωB97M-V": 4.4, "PBE0-D3(BJ)": -1.0, "r²SCAN-D4": -13.1, "LC-ωPBE-D3(BJ)": 12.0, "CCSD(T)": 11.7, "ωB97M-V in C-PCM": 0.1}, "energy_without_thermal_terms_by_ωB97M-V_kJ_per_mol": -50.1, "centre": "Si2", "centre's_charge": 1.64, "centre's_neighbours": [{"atoms": "Si2–H4", "group": "H₂, which leaves", "length_ang": 3.421, "bond_order": 0, "charge": -0.42}, {"atoms": "Si2–O1", "group": "OH", "length_ang": 1.614, "bond_order": 0.88, "charge": -1.03, "hydrogen_bonds_accepted": 0, "angle_from_the_leaving_atom": 33}, {"atoms": "Si2–O3", "group": "OH", "length_ang": 1.658, "bond_order": 0.72, "charge": -0.96, "hydrogen_bonds_accepted": 0, "angle_from_the_leaving_atom": 81}, {"atoms": "Si2–O6", "group": "OH", "length_ang": 1.651, "bond_order": 0.74, "charge": -0.96, "hydrogen_bonds_accepted": 0, "angle_from_the_leaving_atom": 115}, {"atoms": "Si2–H10", "group": "H", "length_ang": 1.482, "bond_order": 0.83, "charge": -0.25, "angle_from_the_leaving_atom": 136}], "other_changing_bonds": [{"atoms": "O1–H9", "length_ang": 1.186, "bond_order": 0.44}, {"atoms": "H4–H9", "length_ang": 1.064, "bond_order": 0.44}]}, {"point": "the products' complex", "molecules": "SiH₃O₃⁻ + H₂ + 3 H₂O", "free_energy_at_25_C_kJ_per_mol": {"ωB97M-V": -101.4, "PBE0-D3(BJ)": -93.6, "r²SCAN-D4": -107.7, "LC-ωPBE-D3(BJ)": -93.6, "CCSD(T)": -102.2, "ωB97M-V in C-PCM": -103.7}, "energy_without_thermal_terms_by_ωB97M-V_kJ_per_mol": -141.6, "centre": "Si2", "centre's_charge": 1.63, "centre's_neighbours": [{"atoms": "Si2–H4", "group": "H₂, which leaves", "length_ang": 4.391, "bond_order": 0, "charge": 0.01}, {"atoms": "Si2–O1", "group": "OH", "length_ang": 1.659, "bond_order": 0.73, "charge": -0.96, "hydrogen_bonds_accepted": 0}, {"atoms": "Si2–O3", "group": "OH", "length_ang": 1.677, "bond_order": 0.67, "charge": -0.95, "hydrogen_bonds_accepted": 0}, {"atoms": "Si2–O8", "group": "O", "length_ang": 1.589, "bond_order": 0.97, "charge": -1.09, "hydrogen_bonds_accepted": 2}, {"atoms": "Si2–H10", "group": "H", "length_ang": 1.487, "bond_order": 0.81, "charge": -0.26}]}], "barrier": {"at_25_C_kJ_per_mol": {"ωB97M-V": 45.8, "PBE0-D3(BJ)": 50.7, "r²SCAN-D4": 46.7, "LC-ωPBE-D3(BJ)": 48.4, "CCSD(T)": 49.9, "ωB97M-V in C-PCM": 44.2}, "range_over_the_methods_kJ_per_mol": 6.5, "that_range_as_percent_of_ωB97M-V's_barrier": 14, "by_ωB97M-V_it_runs": "from the reactants' complex to saddle 1", "its_parts_by_ωB97M-V_kJ_per_mol": {"energy_in_a_vacuum": 33.9, "the_continuum": 11.9, "zero_point_energy": -3.1, "thermal_enthalpy": -2.5, "minus_T_times_entropy": 5.7}, "the_same_rise_by_the_structures'_B3LYP-D4_kJ_per_mol": 58.6}, "rates": [{"celsius": 25, "barrier_by_ωB97M-V_kJ_per_mol": 45.8, "log10_of_the_rate_per_second_with_1_mol_per_L_of_etchant": {"ωB97M-V": 4.8, "PBE0-D3(BJ)": 3.9, "r²SCAN-D4": 4.6, "LC-ωPBE-D3(BJ)": 4.3, "CCSD(T)": 4.0, "ωB97M-V in C-PCM": 5.1}, "log10_of_the_dilute_rate_constant_from_the_separate_reactants_by_ωB97M-V_L_per_mol_s": 5.9}, {"celsius": 80, "barrier_by_ωB97M-V_kJ_per_mol": 50.2, "log10_of_the_rate_per_second_with_1_mol_per_L_of_etchant": {"ωB97M-V": 5.4, "PBE0-D3(BJ)": 5.1, "r²SCAN-D4": 5.8, "LC-ωPBE-D3(BJ)": 4.3, "CCSD(T)": 4.8, "ωB97M-V in C-PCM": 6.4}}], "net_reaction": {"about": "That bond's reaction with the neutral reagent, between separate molecules in the continuum with no explicit water, each at 1 mol/L but for water, which is pure. Against eight measured equilibria, ωB97M-V's net reactions are 28 kJ/mol (109%) too favourable for the four in which HF replaces a borate's OH, and 6 (47%) off on average for the rest.", "smiles": "O + O[SiH2]O >> O[SiH](O)O + [H][H]", "free_energy_at_25_C_kJ_per_mol": {"ωB97M-V": -91.4, "PBE0-D3(BJ)": -84.3, "r²SCAN-D4": -97.1, "LC-ωPBE-D3(BJ)": -87.0, "CCSD(T)": -90.5, "ωB97M-V in C-PCM": -99.0}, "energy_without_thermal_terms_by_ωB97M-V_kJ_per_mol": -78.9}, "other_saddles_or_held_points": {"about": "These are the structures' own B3LYP-D4 energies, with no thermal terms, above the reactants' complex. None is on the paths above.", "list": [{"between": ["the products' complex", "intermediate 1"], "is_a_saddle": true, "energy_kJ_per_mol": 83.6, "changing_bonds_ang": ["Si–H 2.14", "H–H 1.10", "O–H 1.15"]}]}, "starts_in_the_search": 8508, "series": ["Si–H, with H or OH on the centre, in which what changes is the number of OH groups on the centre", "SiH(OH)₂–H with each etchant"], "structures_ang": {"the separate cluster": ["O 0.505 1.329 0.428", "Si -0.413 0.095 -0.174", "O 0.487 -1.101 -0.873", "H 0.934 1.222 1.292", "H -1.244 -0.478 0.908", "H -1.193 0.689 -1.272", "H 0.925 -1.757 -0.309"], "the reactants' complex": ["O 1.671 -0.141 -0.201", "Si 1.576 1.019 0.899", "O 0.599 0.646 2.199", "H 1.052 2.284 0.289", "O 0.412 -2.395 0.311", "O -2.221 0.724 -0.892", "O 0.063 0.121 -2.233", "O -1.602 -0.797 1.358", "H 0.400 0.831 -2.799", "H 2.883 1.345 1.545", "H -0.247 0.184 1.971", "H 0.937 -1.559 0.098", "H -2.187 1.665 -0.662", "H -1.395 0.561 -1.421", "H 0.727 0.045 -1.468", "H 0.218 -2.800 -0.547", "H -0.996 -1.473 0.970", "H -1.889 -0.259 0.582"], "saddle 1": ["O 0.396 0.811 2.565", "Si 1.046 -0.512 1.784", "O 0.002 -1.580 1.080", "H 2.328 -0.289 1.077", "O 0.442 0.941 -0.103", "O -2.099 1.238 -0.359", "O 0.908 -0.403 -2.244", "O -1.530 -1.334 -1.276", "H 0.089 1.455 1.903", "H 1.432 -1.315 2.988", "H -0.470 -1.382 0.240", "H 1.027 1.712 -0.085", "H -1.079 1.226 -0.255", "H -2.281 1.882 -1.059", "H 0.793 0.151 -1.384", "H 1.613 -1.037 -2.049", "H -1.896 -0.452 -1.034", "H -0.721 -1.113 -1.791"], "intermediate 1": ["O 1.065 -1.138 -0.329", "Si -0.580 -0.672 -0.055", "O -1.319 0.493 -1.107", "H -0.086 0.472 0.814", "O -0.283 -1.090 3.775", "O 0.272 2.560 -1.868", "O 2.571 1.019 -1.267", "O -1.448 -1.287 1.311", "H 1.147 -1.907 -0.914", "H -1.092 -1.828 -0.933", "H -1.766 0.090 -1.868", "H 0.419 -0.434 3.661", "H 0.126 3.290 -1.249", "H -0.354 1.846 -1.577", "H 1.841 1.637 -1.492", "H 2.099 0.228 -0.919", "H -0.705 -1.157 2.881", "H -1.908 -2.122 1.133"], "saddle 2": ["O -0.752 0.055 -2.014", "Si -1.477 0.038 -0.518", "O -3.097 -0.029 -1.009", "H 0.502 0.297 0.198", "O -1.407 -1.393 0.326", "O 2.080 0.384 -1.682", "O 0.901 2.085 1.907", "O 1.238 -1.742 1.367", "H 0.224 0.099 -2.040", "H -1.590 1.303 0.230", "H -3.351 -0.802 -1.535", "H -0.548 -1.640 0.721", "H 2.565 -0.455 -1.703", "H 1.588 0.367 -0.808", "H 0.738 1.377 1.222", "H 0.025 2.465 2.070", "H 1.255 -1.569 2.321", "H 1.106 -0.841 0.949"], "intermediate 2": ["O -0.771 0.351 -2.102", "Si -1.852 -0.224 -1.009", "O -2.082 0.834 0.225", "H 1.871 0.212 1.031", "O -1.422 -1.709 -0.457", "O 1.822 0.327 -1.428", "O 0.075 1.843 1.450", "O 0.573 -1.859 1.327", "H 0.201 0.333 -1.870", "H -3.139 -0.373 -1.705", "H -1.283 1.231 0.675", "H -0.692 -1.776 0.221", "H 1.864 0.269 -0.416", "H 2.269 -0.476 -1.739", "H 0.834 1.190 1.282", "H 0.370 2.673 1.045", "H 0.245 -1.838 2.239", "H 1.117 -1.007 1.230"], "saddle 3": ["O -0.333 1.868 -0.252", "Si 1.224 1.484 -0.435", "O 1.403 0.110 -1.348", "H -2.017 0.389 -0.447", "O 0.959 -0.693 2.559", "O 2.041 1.247 0.980", "O -0.965 -0.692 -2.514", "O -1.164 -1.498 1.043", "H -1.211 1.076 -0.349", "H 1.969 2.590 -1.079", "H 0.605 -0.216 -1.829", "H 0.597 -0.332 3.383", "H -0.862 -2.172 0.415", "H 1.678 0.553 1.589", "H -1.486 -0.320 -1.756", "H -1.107 -1.650 -2.465", "H -1.501 -0.759 0.469", "H 0.169 -0.986 2.037"], "the products' complex": ["O 1.633 -1.166 1.160", "Si 0.085 -0.868 1.677", "O 0.022 0.683 2.311", "H 0.178 2.516 -1.119", "O 2.172 -0.370 -1.423", "O -0.372 -1.134 -1.957", "O -2.788 0.921 0.096", "O -1.036 -0.999 0.559", "H 1.882 -0.838 0.260", "H -0.074 -1.809 2.817", "H 0.706 0.908 2.959", "H 0.053 1.859 -0.755", "H -0.918 -0.478 -2.416", "H 1.255 -0.592 -1.736", "H 2.235 0.594 -1.495", "H -2.112 0.203 0.295", "H -0.657 -1.085 -0.984", "H -2.262 1.656 -0.250"]}, "run_times": ["search by a learned potential (OrbMol-v2) plus a model of solvation, 2 runs (11 to 18 atoms): 298 to 1,034 s each on 16 vCPUs (AMD EPYC, Intel Xeon).", "convergence of saddles, with the descents to their ends, by B3LYP-D4 in C-PCM water, in PySCF, 4 runs (18 atoms): 390 to 601 s each on 4 vCPUs (AMD EPYC, Intel Xeon).", "relaxation of the lowest candidates by B3LYP-D4 in C-PCM water, in PySCF, 9 runs (2 to 18 atoms): 12 to 312 s each on 4 vCPUs (AMD EPYC, Intel Xeon).", "vibrations by B3LYP-D4 in C-PCM water, in PySCF, 7 runs (18 atoms): 134 to 337 s each on 16 vCPUs (AMD EPYC, Intel Xeon).", "def2-TZVPD single points in PySCF, in four functionals in SMD water, and in ωB97M-V also in C-PCM and a vacuum, 13 runs (2 to 18 atoms): 5 to 421 s each on 4 vCPUs (AMD EPYC, Intel Xeon).", "search by a learned potential (OrbMol-v2) plus a model of solvation, 4 runs (2 to 8 atoms): 10 to 155 s each on 4 vCPUs (AMD EPYC).", "vibrations by B3LYP-D4 in C-PCM water, in PySCF, 5 runs (2 to 11 atoms): 4 to 101 s each on 4 vCPUs (AMD EPYC)."]}